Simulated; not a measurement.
{"formula": "MnGaCr2Te6", "space_group": "R3", "property": "magnetic moments under pressure", "method": {"name": "r²SCAN+rVV10, from cells of slightly less and more volume with the shape and atoms relaxed, at 0 K", "program": "dft", "known_error": "In our tests of r²SCAN on three strongly magnetic metals, the net moment's fall with pressure was within 12% of the measured one in two of them, but three times too small in YFe₂, and in 29 crystals whose d ln m/d ln V was 1 or more, another meta-GGA found no magnetic order in half, and typically differed by a factor of two in the rest."}, "notes": ["The values leave out spin–orbit coupling.", "The remaining notes are on the crystal's structure and ground state.", "r²SCAN+rVV10 can give a metal moments that are too large, or that the real one lacks, and can choose the wrong order."], "caution": "The crystal's structure or ground state is in some doubt; see the notes after the results.", "values": {"log_moment_slope_with_log_volume": 0.67, "hydrostatic_bulk_modulus_GPa": 58.8}, "structure": {"cell": {"a": 6.957, "c": 18.632}, "sites": [["Mn", "3a", 0, 0, 0], ["Ga", "3a", 0, 0, 0.4922], ["Cr", "3a", 0, 0, 0.1933], ["Cr", "3a", 0, 0, 0.6892], ["Te", "9b", -0.0015, 0.6884, 0.5964], ["Te", "9b", 0.0314, 0.3542, 0.7627]], "relaxed_in": "r²SCAN+rVV10", "starting_structure": "a calculated one from the Alexandria database"}, "ground_state": {"method": "r²SCAN+rVV10", "program": "dft", "energy_above_hull_meV_per_atom": 92, "magnetic_order": "ferromagnetic"}, "notes_on_the_results": {"notes": ["With 2% less and more volume (steps of 0.02 in ln V), and the shape and atoms relaxed, in the same magnetic order, the pressure changes by +1.23 and −1.12 GPa, which is a bulk modulus of 58.8 GPa. Each 1% of volume changes a by 0.31% and c by 0.38%.", "The integral of the spin density's size, which is 1.30 μB per atom, changes by −1.33% when squeezed and by +1.34% when stretched, so d ln m/d ln V is 0.67. The net moment changes by +0.002 and −0.001 μB per formula unit.", "The remaining notes are on the crystal's structure and ground state.", "The Mn ions lie on a symmetry axis and, by a rough count from the net moment, may have their d level partly filled, and no run started from a Jahn–Teller distortion that alternates from ion to ion. So r²SCAN+rVV10 could have missed a gap that needs such a distortion, or an order of the orbitals or charges."]}, "run_times": {"this_property": ["r²SCAN+rVV10 relaxation in a fixed cell, 5 runs (10 atoms, 7×7×7 k-mesh, spin-polarised): from 55 s to 93 s (both of those: 3 steps) on 16 vCPUs (Intel Xeon), summing to 5.8 min."]}}